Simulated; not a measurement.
{"formula": "TiTaNbPd", "space_group": "F-43m", "property": "relaxed structure and formation energy", "method": {"name": "r²SCAN", "program": "dft", "known_error": "On alloys and other crystals with few anions or none in our tests, it missed measured formation enthalpies by 0.05 eV per atom and volumes by 1.5% on average. Its competing phases and elements may have used any of our builds. Put on one zero, their energies agreed within 0.13 meV per atom in nine of ten, but about one magnetic run in fifty ended in another state."}, "notes": ["A learned potential took the relaxation's first steps, and DFT finished it. No distortion of lower symmetry was looked for, except any that an order of spins or orbitals brings, so the crystal may be unstable against one.", "The values with spin–orbit coupling rest on a further run, with no atom moved. All the others leave it out.", "The hull is built from a list of measured and predicted phases of these elements, in the same method. Most of those were relaxed by a learned potential and then loosely by DFT, which in a few left the potential's cell as it was.", "In our tests the cohesive energies of 22 transition metals missed by 0.4 eV per atom on average, and a compound carries its elements' errors in proportion.", "The states at the Fermi level are averaged over about 0.1 eV.", "Our list of phases has no other structure of this formula, so none was compared."], "structure": {"cell": {"a": 6.418}, "sites": [["Ti", "4a", 0, 0, 0], ["Ta", "4b", 0.5, 0.5, 0.5], ["Nb", "4c", 0.25, 0.25, 0.25], ["Pd", "4d", 0.75, 0.75, 0.75]], "relaxed_in": "r²SCAN", "before_relaxation": {"source": "a calculated one from the Alexandria database", "space_group": "F-43m", "cell": {"a": 6.456}, "sites": [["Ti", "4a", 0, 0, 0], ["Ta", "4b", 0.5, 0.5, 0.5], ["Nb", "4c", 0.25, 0.25, 0.25], ["Pd", "4d", 0.75, 0.75, 0.75]]}}, "values": {"formation_energy_eV_per_atom": -0.182, "energy_above_hull_meV_per_atom": 103, "cohesive_energy_eV_per_atom": 5.98, "band_gap_eV": 0.0, "states_at_fermi_level_per_eV_per_atom": 0.48, "unenhanced_sommerfeld_coefficient_mJ_per_K2_per_mol_of_atoms": 1.12, "density_g_per_cm3": 10.76, "volume_Å3_per_atom": 16.52, "magnetic_order": "none", "formation_energy_with_spin_orbit_eV_per_atom": -0.185, "band_gap_with_spin_orbit_eV": 0.0, "states_at_fermi_level_with_spin_orbit_per_eV_per_atom": 0.47, "dimensions_of_bonding": 3, "is_polar": false, "nearest_neighbours_Å": {"Ta–Nb": 2.78, "Ti–Nb": 2.78, "Ti–Pd": 2.78}, "neighbours": {"Ti": "4 Pd at 2.78 Å, 4 Nb at 2.78 Å and 6 Ta at 3.21 Å", "Ta": "4 Nb at 2.78 Å, 4 Pd at 2.78 Å and 6 Ti at 3.21 Å", "Nb": "4 Ti at 2.78 Å, 4 Ta at 2.78 Å and 6 Pd at 3.21 Å", "Pd": "4 Ti at 2.78 Å, 4 Ta at 2.78 Å and 6 Nb at 3.21 Å"}, "lowest_mixture_of_other_formulas": [{"formula": "Ta4Nb4Pd", "space_group": "I4/mmm", "share_of_atoms": 0.562, "formation_energy_eV_per_atom": -0.109, "structure_is_by_analogy": true}, {"formula": "Ti2Pd", "space_group": "I4/mmm", "share_of_atoms": 0.281, "formation_energy_eV_per_atom": -0.453, "structure_is_from": "the Materials Project"}, {"formula": "Ti2Pd3", "space_group": "Cmcm", "share_of_atoms": 0.156, "formation_energy_eV_per_atom": -0.616, "structure_is_from": "the Materials Project"}], "energy_above_that_mixture_meV_per_atom": 103}, "notes_on_the_results": {"notes": ["The formation energy is relative to ω-Ti (lower in r²SCAN than its usual form), bcc Ta, bcc Nb and fcc Pd (ferromagnetic in r²SCAN, unlike the real metal; the moments lower that metal by about 10 meV per Pd atom).", "No lower state came from starting with parallel or opposed spins."]}, "run_times": {"relaxation_and_ground_state": ["The learned potential PET-MAD, first guess at the structure, which DFT may not use (4 atoms): 17 s on 4 vCPUs (AMD EPYC).", "r²SCAN single point, 7 runs: from 7 s (4 atoms, 8×8×8 k-mesh, light settings) to 31 s (8 atoms, 256 k-points, spin-polarised, light settings) on 4 vCPUs (Intel Xeon), summing to 1.7 min.", "r²SCAN relaxation, 2 runs (4 atoms, 4 steps): 7 s (8×8×8 k-mesh) and 23 s (15×15×15 k-mesh) on 4 vCPUs.", "r²SCAN single point with band energies (4 atoms, 9×9×9 k-mesh, bands at 132 k-points): 15 s on 4 vCPUs (Intel Xeon).", "r²SCAN single point with density of states (4 atoms, 13×13×13 k-mesh): 19 s on 4 vCPUs (Intel Xeon).", "r²SCAN+SOC single point with density of states (4 atoms, 13×13×13 k-mesh): 15 s on 16 vCPUs (Intel Xeon).", "Together these used 16 vCPU-minutes."]}}